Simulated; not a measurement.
{"formula": "Ba5Sn3", "space_group": "I4/mcm", "property": "vacancy", "of": {"defect": "Sn vacancy", "site": ["Sn", "8h", 0.3857, 0.8857, 0], "charge": 0}, "method": {"name": "r²SCAN supercell, relaxed in a fixed cell", "program": "dft", "known_error": "In 25 pure metals the vacancy's energy was 0.3 eV from the measured one on average and up to 1.1 eV off; no alloy or metallic compound was checked, and of magnetic compounds only two oxides, whose O vacancies were 0.3 and 0.9 eV too high."}, "notes": ["It is in a supercell of 48 atoms that repeats every 10.7 Å.", "Its cell was run without spin, so no moment was looked for.", "In the compound the chemical potential of Sn is at most its element's, and wherever it is lower, the vacancy costs less by as much.", "An element's sites are numbered in the order in which the structure lists them.", "The values leave out spin–orbit coupling."], "values": {"formation_energy_with_its_atom_put_in_its_element_eV": 2.17, "the_same_with_no_atom_moved_eV": 2.42, "element_as": "grey Sn (space group Fd-3m)", "change_of_net_moment_muB": null}, "structure": {"cell": {"a": 9.07, "c": 17.177}, "sites": [["Ba", "4c", 0, 0, 0], ["Ba", "16l", 0.1806, 0.6806, 0.1412], ["Sn", "4a", 0, 0, 0.25], ["Sn", "8h", 0.3857, 0.8857, 0]], "relaxed_in": "r²SCAN", "starting_structure": "a calculated one from the Materials Project"}, "ground_state": {"method": "r²SCAN", "program": "dft", "energy_above_hull_meV_per_atom": 16, "magnetic_order": "none"}, "notes_on_the_results": {"notes": ["Of the sites that DFT relaxed, the cheapest is Sn2.", "Relaxing moves the nearest atom, Sn, by 0.33 Å inwards.", "One Ba lies 9.3 Å away, about as far as the supercell reaches, yet its bond to one Ba, which is 8.8 Å from the defect, goes from 4.12 to 4.23 Å. So the distortion may be that of the defect and its copies together, and a lone one's may differ. A learned potential (PET-OMat) gave DFT its first guesses, and found no other low minimum by pushing the atoms around this vacancy. From the undistorted crystal, DFT reached the same energy. Also relaxed: Sn1, 0.27 eV higher (its largest move is Ba's 0.45 Å). That comparison is only on the relaxation's coarser k-points."]}, "run_times": {"this_property": ["The learned potential PET-OMat, relaxations of a supercell with a vacancy (47 atoms, 2 defect positions): 55 s on 16 vCPUs (Intel Xeon).", "r²SCAN relaxation in a fixed cell, 5 runs (9 k-points): from 45 s (47 atoms, 4 steps) to 1.8 min (47 atoms, 5 steps) on 16 vCPUs (Intel Xeon), summing to 5.6 min.", "r²SCAN single point, 2 runs (16 atoms): 17 s (3×3×3 k-mesh) and 1.9 min (225 k-points) on 4 vCPUs (Intel Xeon).", "r²SCAN single point, 3 runs (47 atoms): from 36 s (9 k-points) to 4.5 min (75 k-points) on 16 vCPUs (Intel Xeon), summing to 5.8 min.", "Together these used 3.5 vCPU-hours.", "Its runs, timed or not, include those on the perfect crystal, but not any shared ones behind its element's energy."]}}